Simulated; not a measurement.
{"formula": "NH4InCl4", "space_group": "I4_1/a", "property": "orbital make-up of the electronic states", "method": {"name": "r²SCAN+rVV10, with Löwdin's projections of the states", "program": "our DFT code", "known_error": "In our tests on 61 crystals, our DFT code and VASP agreed within 0.05 eV on a centre and 1 point on a share nine times in ten, but another choice of orbitals often changes a share by 10 to 60% of itself, and typically moves a centre by 0.1 eV, or by 0.3 for an early metal's d and 0.7 for a metal's p."}, "notes": ["Our DFT code projects the states on free atoms' orbitals, made orthogonal by Löwdin's method, and our own script averages over energy, so counts and shares are approximate.", "A shell's centre is the mean energy of the middle 80% of its filled states, over all its element's atoms, and its marks are the means around their 10% and 90% points. Its count includes its share of the bonds, so a formally empty shell has one too.", "What a shell has below the lowest energy that is counted, as in the 2s bands of N, O and F, is left out, so its count can be short.", "Energies are from the valence-band top, and states are counted down to −12 eV, or −17 for In 5s. A shell may have gaps between its marks, so its centre is a mean and needn't be a level. Weight in a distant band can pull a mark far out, and the centre too.", "The shares of the highest filled and the lowest empty state are means over any states that are degenerate with them. Those within 0.3 eV can differ, since a flatter band nearby can outweigh that state.", "The rest of the states lies in shells that aren't named, such as most elements' outer s, or in no orbital, as between the atoms.", "These states are calculated without spin–orbit coupling, which would split In 5p.", "The remaining notes are on the crystal's structure and ground state.", "In a crystal of molecules, the gap in r²SCAN+rVV10 was typically 35 to 45% narrower than by G₀W₀ in our tests."], "values": {"filled_shells": {"N 2p": {"electrons_per_atom": 4.2, "centre_eV": -6.9, "lower_mark_eV": -7.0, "upper_mark_eV": -6.2}, "H 1s": {"electrons_per_atom": 0.4, "centre_eV": -6.9, "lower_mark_eV": -7.0, "upper_mark_eV": -6.2}, "In 5s": {"electrons_per_atom": 0.8, "centre_eV": -5.87, "lower_mark_eV": -13.8, "upper_mark_eV": -3.9}, "In 5p": {"electrons_per_atom": 0.8, "centre_eV": -1.98, "lower_mark_eV": -2.3, "upper_mark_eV": -1.5}, "Cl 3p": {"electrons_per_atom": 5.5, "centre_eV": -0.96, "lower_mark_eV": -2.6, "upper_mark_eV": -0.2}}, "shares_within_0.3_eV_of_the_valence_band_top_percent": {"Cl 3p": 99, "the rest": 1}, "shares_within_0.3_eV_of_the_conduction_band_bottom_percent": {"In 5s": 52, "Cl 3p": 28, "H 1s": 6, "In 5p": 1, "the rest": 12}, "shares_of_the_highest_filled_state_percent": {"Cl 3p": 99, "the rest": 1}, "shares_of_the_lowest_empty_state_percent": {"In 5s": 52, "Cl 3p": 25, "H 1s": 8, "the rest": 14}}, "structure": {"origin_choice": 2, "cell": {"a": 6.992, "c": 14.879}, "sites": [["N", "4a", 0, 0.25, 0.125], ["H", "16f", -0.0433, 0.1388, 0.1651], ["In", "4b", 0, 0.25, 0.625], ["Cl", "16f", 0.1684, 0.0155, 0.7105]], "relaxed_in": "r²SCAN+rVV10", "starting_structure": "a calculated one from the Materials Project"}, "ground_state": {"method": "r²SCAN+rVV10", "program": "our DFT code", "energy_above_hull_meV_per_atom": 8, "magnetic_order": "none"}, "run_times": {"this_property": ["Our DFT code, r²SCAN+rVV10 single point with density of states (20 atoms, 4×4×4 k-mesh, 9×9×9 k-mesh for the density of states): 20 s on 16 vCPUs (AMD EPYC)."]}}